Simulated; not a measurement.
{"formula": "V3Rh7", "space_group": "C2/m", "property": "optical response and colour of a metal", "method": {"name": "r²SCAN", "program": "dft", "known_error": "In our tests on 21 metals, its reflectance near 633 nm missed the measured one by 4 percentage points in the median, but by 19 to 28 in copper, TiN and AuAl₂, and in an earlier test by 38 in VN."}, "notes": ["The spectrum is that of independent particles, without local fields or spin–orbit coupling. The free electrons' damping isn't calculated, but taken as 0.1 eV. The transitions between bands are smeared by 0.1 eV, and their lifetimes, which would smooth peaks and dips, are left out.", "A reflectance is a flat surface's at normal incidence, and the colour is that of its mirror reflection in daylight. They and ε are means over polarisations. The film is free-standing and has that mean ε, and the sunlight is AM1.5G. The sphere is far smaller than the wavelength, and a value for a range is a mean over photon energy.", "The lowest plasmon is taken as the first energy at which ε₁ rises through zero with an ε₂ under 2, or under 5 if that zero is sharp. The strongest peak of energy loss can lie far higher. Over 8 eV ε₁ often grazes zero, so the plasmon can be many eV wide, and another zero could have counted. Its energy hasn't been tested against measurement."], "values": {"unscreened_plasma_energy_of_free_electrons_eV": 4.11, "least_unscreened_plasma_energy_over_polarisations_eV": 3.51, "polarisation_of_plasmon_and_onset": "in the direction in which the crystal conducts best", "lowest_plasmon_eV": 9.67, "interband_onset_eV": null, "reflectance_percent": {"450 nm": 73, "550 nm": 72, "633 nm": 71, "650 nm": 71}, "permittivity_at_633_nm": {"ε1": -8.7, "ε2": 56}, "interband_ε2": {"0.5 eV": 94, "0.75 eV": 68, "1 eV": 75, "1.25 eV": 70, "1.5 eV": 65, "2 eV": 55, "3 eV": 25, "5 eV": 6.6}, "plasmonic_quality_−ε1/ε2_at_633_nm": 0.15, "colour_CIELAB": {"L*": 88, "a*": 0, "b*": -1, "C*": 1}, "sunlight_absorbed_by_an_opaque_piece_percent": 28, "daylight_through_a_10_nm_film_percent": 6, "width_of_hyperbolic_range_eV": 0.0, "absorption_of_a_small_sphere_in_water_um2_per_um3": {"400 to 700 nm": 6.0, "700 to 1350 nm": 2.1}, "mean_interband_ε2_from_800_to_2500_nm": 72}, "structure": {"cell": {"a": 13.712, "b": 3.784, "c": 5.331, "beta": 102.93}, "sites": [["V", "2a", 0, 0, 0], ["V", "4i", 0.1943, 0, 0.6211], ["Rh", "2c", 0, 0, 0.5], ["Rh", "4i", 0.2037, 0, 0.1199], ["Rh", "4i", 0.3952, 0, 0.6846], ["Rh", "4i", 0.4022, 0, 0.1919]], "relaxed_in": "r²SCAN", "starting_structure": "a calculated one from the Alexandria database"}, "ground_state": {"method": "r²SCAN", "program": "dft", "energy_above_hull_meV_per_atom": 24, "magnetic_order": "none"}, "notes_on_the_results": {"notes": ["The free electrons' plasma energy is 4.11 eV (4.4 along b, 4.3 along c and 3.5 perpendicular to the bc plane). The plasmon is given for light polarised in the direction in which the crystal conducts best. That polarisation's ε₁ first rises through zero at 0.74 eV, but with an ε₂ of 58 that is too damped to count as a plasmon. The lowest zero that is sharp, or has little loss, is the plasmon at 9.67 eV.", "For light polarised in the direction in which the crystal conducts best, the ε₂ of the transitions between bands is already over 1 at 0.3 eV, the lowest energy that is looked at, so no onset is given. A clear window, in which it stays under 1 just above the plasmon, is looked for only where the plasmon lies under 5 eV.", "The absorption of a small sphere of it in water has no strong, clear peak between 0.5 and 5 eV, but rises to 55 μm² per μm³ by 5 eV. The sphere's plasmon needs ε₁ near −3.5 and a small ε₂.", "From 1.41 eV to 1.79 eV, ε₁ is negative for one polarisation and positive for another, and that is the widest of several such stretches. But to count as hyperbolic it has to be larger in size than ε₂ in both, and no such range is 0.05 eV wide. Within that stretch it comes nearest at 1.56 eV, where ε is −3.9 + 65i at 35° from a and 4.2 + 65i along b."]}, "run_times": {"this_property": ["r²SCAN single point with independent-particle optics (10 atoms, 450 k-points, 174 bands, k·p interpolation between the k-points): 4.2 min on 4 vCPUs (AMD EPYC)."]}}